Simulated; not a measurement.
{"molecule": "MoBr4", "what": "The cross section and rate for the ionisation of molybdenum tetrabromide by electrons, with its polarisability, in the gas", "formula": "Br4Mo", "about": "Each species is calculated as one molecule in vacuum, in its lowest form found. Molecules are chosen to fill series, and some have never been made.", "series": ["The ions of MBr4, in the gas", "The ions of MoX4, in the gas", "The ions of MoCl₄₋ₙBrₙ, in the gas", "The ions of MoBrₙ, in the gas"], "method": {"structure": "The lowest form found of the neutral, a triplet, from starts that the learned potential OrbMol-v2 proposed. It was relaxed in ωB97X-D3(BJ), in PySCF.", "cross_section": "The binary-encounter-Bethe (BEB) model of Kim and Rudd (Phys. Rev. A 50, 3954), a formula with no fitted constant, on the binding and kinetic energies of Hartree–Fock orbitals from PySCF 2.15.1. Those are in def2-TZVP. The level with the largest share (78%) of the orbital that ωB97X-D3(BJ)'s ion lacks is moved to ωB97M-V's vertical ionisation energy, as is any that lies above that, and the others keep Hartree–Fock's energies, which are often too deep. The rates depend strongly on those levels, so they're rougher than the peak. It's the total over all the ions that a collision gives, but leaves out excitation followed by autoionisation. Orbitals of like energies are listed together. Atoms beyond Ne have that basis uncontracted, and SBKJC core potentials, after Huo and Kim (Chem. Phys. Lett. 319, 576). Ionisation from those cores is left out.", "on_G₀W₀'s_levels": "The same sum, on ωB97X-D3(BJ)'s orbitals in that basis, with their binding energies from PySCF's G₀W₀ (density-fitted, by analytic continuation), and with no level moved. Each estimates a band of the photoelectron spectrum, without spin–orbit coupling, though beyond about 20 eV a real band often breaks up into satellites. Levels that DFT puts deeper than 40 eV only keep DFT's energies, and are marked so. A level's make-up is Löwdin's, in the free atoms' orbitals. Each spin has levels of its own, which only roughly stand for the ion's multiplets.", "dipole_and_polarisability": "ωB97M-V without its VV10 term, in PySCF, with all electrons in x2c-TZVPPall and diffuse functions. The polarisability is the electronic part alone, from the dipole in small static fields."}, "checks_against_measurements": ["On 1 measured peak cross section of a transition metal's compound, BEB on Hartree–Fock's levels is off by 0.30 Å² (2.0%), but that is too few to judge. BEB on G₀W₀'s levels is off by 9.7%.", "The rates, and the cross sections away from the peak, aren't checked.", "On 23 measured first photoelectron bands of transition metals' compounds (mostly closed shells), G₀W₀ is off by a mean of 0.25 eV (2.6%) and at most 0.7 eV, which passes the limit of 5% that was set beforehand. Their deeper levels aren't checked.", "On 16 measured polarisabilities (of hydrides, halides, three metallocenes and OsO4), ωB97M-V is off by a mean of 0.31 Å³ (3.6%), which passes the limit of 6% that was set beforehand, as do its trends. It had no case like this one, so this counts as unchecked."], "doubts": ["Some of these results are doubtful; see the notes after them."], "vertical_ionisation_energy_eV": {"ωB97M-V": 8.76, "PBE0-D3(BJ)": 8.5, "r²SCAN-D4": 8.25, "B2GP-PLYP-D3(BJ)": 8.12, "CCSD(T)": 8.39}, "Hartree–Fock_orbitals_[binding_eV,kinetic_eV,electrons]": [[10.8, 33.1, 2, "moved to the ionisation energy"], [11.5, 18.9, 3], [11.8, 18.9, 3], [12.7, 17.3, 6], [13.0, 17.9, 2], [13.9, 24.7, 3], [14.1, 27.3, 3], [14.2, 18.7, 2], [16.3, 44.3, 2], [28.4, 14.8, 6], [28.8, 13.3, 2], [52.3, 50.5, 3], [56.3, 50.2, 3], [84.2, 33.2, 1], [87.4, 32.9, 1]], "BEB_cross_section_Å²": {"10 eV": 0.223, "12 eV": 0.708, "15 eV": 3.35, "20 eV": 8.43, "30 eV": 14.4, "50 eV": 18.6, "70 eV": 19.0, "100 eV": 18.0, "200 eV": 13.8, "500 eV": 7.83, "1000 eV": 4.69}, "its_peak": {"eV": 66, "Å²": 19.1}, "BEB_rate_coefficient_for_Maxwellian_electrons_m³_per_s": {"kT = 2 eV": {"value": 5.5e-16, "with_the_methods'_highest_and_lowest_ionisation_energies": [5.5e-16, 6.9e-16]}, "kT = 3 eV": {"value": 4.5e-15, "with_the_methods'_highest_and_lowest_ionisation_energies": [4.5e-15, 5.1e-15]}, "kT = 5 eV": {"value": 2.9e-14, "with_the_methods'_highest_and_lowest_ionisation_energies": [2.9e-14, 3.1e-14]}, "kT = 10 eV": {"value": 1.5e-13, "with_the_methods'_highest_and_lowest_ionisation_energies": [1.5e-13, 1.5e-13]}}, "on_G₀W₀'s_levels": {"G₀W₀_levels_[binding_eV,kinetic_eV,electrons,make-up]": [[8.8, 42.5, 2, "58% Br 4p, 41% Mo 4d"], [10.7, 19.1, 3, "100% Br 4p"], [11.0, 19.2, 3, "100% Br 4p"], [11.8, 17.6, 6, "98% Br 4p"], [12.1, 19.6, 2, "77% Br 4p, 22% Mo 4d"], [12.8, 27.3, 6, "66% Br 4p, 30% Mo 4d"], [13.0, 31.9, 2, "58% Mo 4d, 42% Br 4p"], [13.1, 18.9, 2, "88% Br 4p"], [24.3, 15.0, 6, "94% Br 4s"], [24.5, 13.5, 2, "84% Br 4s"], [47.1, 50.2, 3, "98% Mo 4p", "DFT's"], [48.7, 50.2, 3, "99% Mo 4p", "DFT's"], [75.1, 33.2, 2, "98% Mo 4s", "DFT's"]], "BEB_cross_section_Å²": {"10 eV": 0.185, "12 eV": 1.07, "15 eV": 4.95, "20 eV": 10.7, "30 eV": 17.3, "50 eV": 21.6, "70 eV": 21.9, "100 eV": 20.6, "200 eV": 15.5, "500 eV": 8.75, "1000 eV": 5.22}, "its_peak": {"eV": 62, "Å²": 22.0}, "BEB_rate_coefficient_for_Maxwellian_electrons_m³_per_s": {"kT = 2 eV": 7.5e-16, "kT = 3 eV": 6.1e-15, "kT = 5 eV": 3.8e-14, "kT = 10 eV": 1.8e-13}, "agreement": "Its first level, at 8.78 eV, is within 1% of ωB97M-V's vertical ionisation energy without its spin–orbit shift. Its peak is 15% above that on Hartree–Fock's levels, and its rate at kT = 3 eV is 35% above theirs."}, "in_ωB97M-V": {"dipole_moment_D": 0.0, "mean_polarisability_Å³": 20.2}, "atoms_in_ωB97X-D3(BJ)_Å": "Mo 0.000 0.000 0.000; Br -0.160 1.923 -1.356; Br -1.248 0.324 1.974; Br 2.259 -0.386 0.556; Br -0.850 -1.863 -1.170", "notes_on_the_results": {"doubts": ["ωB97M-V is 0.37 eV from CCSD(T) for the vertical ionisation energy, so the main value is unsure."]}, "run_times": ["ωB97X-D3(BJ) relaxations of a neutral species, with its vibrations, and its single points in four functionals and with spin–orbit coupling, and its ions at that structure, its Hartree–Fock orbitals and its dipole in small fields, in PySCF (5 atoms): 1,843 s on 8 vCPUs (AMD EPYC).", "ωB97X-D3(BJ) single points of a neutral and its cation, with the neutral's Hartree–Fock orbitals and G0W0 levels, in PySCF (5 atoms): 293 s on 8 vCPUs (Intel Xeon)."]}